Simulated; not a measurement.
{"formula": "Au3NbTe2Se2", "space_group": "Cmm2", "property": "Seebeck coefficient against doping and temperature", "of": {"carriers": "holes"}, "method": {"name": "Boltzmann equation at a constant relaxation time, on HSE06's bands with spin–orbit coupling, as our own script fitted them to its levels and r²SCAN's", "program": "The DFT code and BoltzTraP2 26.3.1", "known_error": "In our only tests with gaps over 1 eV in r²SCAN, on three oxides and TiCoSb, whose gaps reach 2.2 eV, it fell short of all 14 measured coefficients, typically by a third."}, "notes": ["BoltzTraP2 interpolated the bands from 160 k-points that symmetry leaves distinct, and misses further points near the edges by about 2 meV.", "Each mass is that of one parabolic band with as many holes and the same conductivity or Seebeck coefficient.", "The values without an axis are for grains of all orientations side by side.", "While one sign of carrier conducts, the coefficient depends on how the relaxation time changes with energy, and not on its length. The second set of values has scattering in proportion to the density of states, which in doped crystals missed measurements by more, nearly always falling short, and sometimes had the wrong sign.", "Doping only moves the Fermi level in the static crystal's bands, which is crude at 10²¹ per cm³. Phonon drag and polarons are left out, and whether the crystal can be so doped or so heated isn't calculated.", "The remaining notes are on the crystal's structure and ground state.", "Without spin–orbit coupling, a narrow gap in r²SCAN+rVV10 of a compound of Sb, Te, Hg or Tl can be too wide as well as too narrow."], "caution": "Some of these results are doubtful; see the notes after them.", "values": {"net_doping_per_cm3": [1e+18, 1e+19, 1e+20, 1e+21], "seebeck_coefficient_microvolt_per_K": {"300 K": [353, 171, 64, 39], "600 K": [466, 276, 136, 76], "900 K": [559, 366, 204, 108]}, "seebeck_coefficient_with_scattering_by_density_of_states_microvolt_per_K": {"300 K": [294, 117, 7, -3], "600 K": [385, 193, 41, -7], "900 K": [448, 254, 83, -3]}, "seebeck_coefficient_by_axis_microvolt_per_K": {"a": {"300 K": [356, 173, 59, 36], "600 K": [462, 270, 123, 69], "900 K": [545, 351, 186, 98]}, "b": {"300 K": [353, 171, 74, 40], "600 K": [475, 286, 153, 79], "900 K": [577, 384, 222, 113]}, "c": {"300 K": [350, 168, 63, 40], "600 K": [463, 273, 137, 81], "900 K": [560, 367, 208, 115]}}, "conductivity_over_relaxation_time_1e18_per_ohm_m_s": {"300 K": [0.076, 0.73, 5.6, 39], "600 K": [0.065, 0.64, 5.3, 36], "900 K": [0.055, 0.54, 4.8, 33]}, "conductivity_over_relaxation_time_by_axis_1e18_per_ohm_m_s": {"a": {"300 K": [0.1, 0.97, 7.5, 40], "600 K": [0.086, 0.84, 6.8, 37], "900 K": [0.069, 0.68, 5.8, 33]}, "b": {"300 K": [0.066, 0.63, 5.0, 45], "600 K": [0.058, 0.56, 5.0, 42], "900 K": [0.051, 0.51, 4.7, 37]}, "c": {"300 K": [0.063, 0.6, 4.4, 32], "600 K": [0.053, 0.51, 4.2, 30], "900 K": [0.044, 0.43, 3.8, 27]}}, "undoped_seebeck_coefficient_microvolt_per_K": {"900 K": 600}, "undoped_seebeck_coefficient_with_scattering_by_density_of_states_microvolt_per_K": {"900 K": 799}, "undoped_seebeck_coefficient_by_axis_microvolt_per_K": {"a": {"900 K": 634}, "b": {"900 K": 659}, "c": {"900 K": 486}}, "undoped_conductivity_over_relaxation_time_1e18_per_ohm_m_s": {"900 K": 0.00085}, "undoped_conductivity_over_relaxation_time_by_axis_1e18_per_ohm_m_s": {"a": {"900 K": 0.001}, "b": {"900 K": 0.00078}, "c": {"900 K": 0.00073}}, "undoped_carriers_of_each_sign_per_cm3": {"900 K": 1.3e+16}, "fermi_level_below_the_valence_band_top_eV": {"300 K": [-0.04, 0.03, 0.18, 0.46], "600 K": [-0.15, -0.02, 0.16, 0.44], "900 K": [-0.29, -0.1, 0.11, 0.4]}, "conductivity_mass_in_electron_masses": {"300 K": [0.37, 0.38, 0.5, 0.72], "600 K": [0.43, 0.44, 0.53, 0.78], "900 K": [0.52, 0.52, 0.59, 0.86]}, "seebeck_mass_in_electron_masses": {"300 K": [0.33, 0.34, 0.47, 1.3], "600 K": [0.4, 0.42, 0.57, 1.3], "900 K": [0.55, 0.57, 0.71, 1.3]}, "highest_power_factor_over_relaxation_time_1e10_W_per_m_K2_s": {"300 K": 5.9, "600 K": 21, "900 K": 38}, "doping_at_that_power_factor_per_cm3": {"300 K": 1e+21, "600 K": 1e+21, "900 K": 1e+21}, "seebeck_coefficient_at_that_power_factor_microvolt_per_K": {"300 K": 39, "600 K": 76, "900 K": 108}, "with_a_coefficient_of_at_least_100_microvolt_per_K": {"highest_power_factor_over_relaxation_time_1e10_W_per_m_K2_s": {"300 K": 2.2, "600 K": 17}, "doping_at_that_power_factor_per_cm3": {"300 K": 2e+19, "600 K": 4e+20}, "seebeck_coefficient_at_that_power_factor_microvolt_per_K": {"300 K": 129, "600 K": 100}}, "gap_of_these_bands_eV": 1.46}, "structure": {"cell": {"a": 8.468, "b": 8.817, "c": 6.085}, "sites": [["Au", "2a", 0, 0, 0], ["Au", "4c", 0.25, 0.25, 0.4862], ["Nb", "2a", 0, 0, 0.495], ["Te", "4d", 0.2668, 0, 0.2345], ["Se", "4e", 0, 0.2304, 0.7309]], "relaxed_in": "r²SCAN+rVV10", "starting_structure": "a calculated one from the Open Quantum Materials Database"}, "ground_state": {"method": "r²SCAN+rVV10", "program": "dft", "energy_above_hull_meV_per_atom": 129, "magnetic_order": "none"}, "notes_on_the_results": {"notes": ["The bands are r²SCAN's, corrected by a fit to HSE06's own levels at 50 k-points. Near the edges the fit misses a point that is left out of it by about 7 meV, on average.", "The bands have a gap of 1.46 eV, against a gap of 1.01 eV in r²SCAN with spin–orbit coupling.", "Within 0.3 eV of their top, the valence bands have maxima at the zone-boundary point k = (0, 1, 0.5) (one valley) and at the zone-boundary point k = (0, 1, 0.5) (one valley, 0.21 eV lower). Here k is in the reciprocal axes of the conventional cell. Valleys with a barrier of under 15 meV between them count as one.", "The undoped values hang on the gap, and the coefficient above all on the assumption that electrons and holes have the same relaxation time. At 900 K they hold only for a perfect crystal, since a real one's defects can outnumber so few carriers. At 900 K the coefficient can be tens of μV/K off, since the sums count no state over 18 kT from the Fermi level. At 300 and 600 K the gap is too wide for the sums to give them.", "The highest power factor is sought among the dopings of 10¹⁷ to 10²¹ per cm³ that give the coefficient the carriers' own sign, and leave the Fermi level within 0.5 eV of the gap. At 300, 600 and 900 K it is still rising at one of those limits. At 300 and 600 K its coefficient is under 100 μV/K in size, so the carriers' own conduction of heat would leave a poor thermoelectric."]}, "run_times": {"this_property": ["r²SCAN single point, 2 runs (8 atoms): 9 s (36 k-points) and 22 s (180 k-points) on 4 vCPUs (AMD EPYC).", "r²SCAN single point with band energies, 3 runs (8 atoms, 36 k-points): from 13 s (bands at 7 k-points) to 27 s (bands at 70 k-points) on 4 vCPUs (AMD EPYC), summing to 57 s.", "r²SCAN+SOC single point with band energies, 4 runs (8 atoms, 36 k-points): from 12 s (bands at 34 k-points) to 30 s (bands at 39 k-points) on 16 vCPUs, summing to 91 s.", "r²SCAN+SOC single point with band energies, 3 runs (8 atoms, 36 k-points): from 28 s (bands at 5 k-points) to 44 s (bands at 4 k-points) on 4 vCPUs (Intel Xeon), summing to 1.8 min.", "Gaussian-process model of a hybrid's correction to the bands, 4 runs: 1 to 2 s each on 4 vCPUs (Intel Xeon), summing to 6 s.", "HSE06+SOC single point with band energies, 4 runs (8 atoms, 3×3×3 k-mesh, light settings): from 1.7 min to 3.8 min (both of those: bands at 12 k-points) on 16 vCPUs, summing to 12 min.", "BoltzTraP2, band interpolation and Boltzmann transport (8 atoms, 18 bands, 160 irreducible k-points): 11 s on 4 vCPUs (Intel Xeon).", "BoltzTraP2, band interpolation and search for valleys (8 atoms, 18 bands, 160 irreducible k-points): 8 s on 4 vCPUs (Intel Xeon).", "Together these used 3.9 vCPU-hours."]}}